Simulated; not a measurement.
{"material": "amorphous Zr₅₄Hf₃₈Lu₈ oxide", "nominal_atomic_percent": {"Hf": 12.84, "Lu": 2.7, "O": 66.22, "Zr": 18.24}, "how_its_cells_were_made": "The learned potential PET-MAD-S 1.6 cooled 6 melts of about 99 atoms (starting temperature 4300 to 4400 K) at 95 to 280 K/ps, with its pressure corrected to DFT's, to 45% of their starting temperature, and then to 300 K in a few ps. VASP, in r²SCAN+rVV10 without spin, then relaxed each glass's atoms and volume at 0 K. Springs kept the hot anions from pairing. So fast a quench leaves more disorder than a real glass has, and the composition may really crystallise or unmix.", "cell": "Number 6 of 6. One cell's values scatter about the glass's.", "atoms_in_the_cell": {"Hf": 13, "Lu": 2, "O": 65, "Zr": 18}, "structure": {"method": "A learned potential's quench, last relaxed in r²SCAN+rVV10 by our DFT code.", "cubic_cell_side_angstrom": 10.607, "positions_angstrom": {"Hf": [[8.49, 8.95, 4.17], [9.41, 3.32, 6.0], [1.81, 3.31, 4.48], [4.21, 0.13, 5.84], [8.25, 4.01, 1.33], [3.5, 6.71, 5.71], [6.62, 3.52, 8.61], [3.44, 9.66, 0.24], [9.69, 1.73, 3.08], [4.2, 3.59, 1.6], [4.78, 3.45, 5.45], [9.6, 2.1, 8.77], [9.31, 9.22, 8.0]], "Lu": [[5.27, 8.58, 8.3], [1.76, 7.79, 8.84]], "O": [[6.08, 5.02, 5.19], [9.55, 10.3, 3.25], [7.7, 2.03, 2.15], [4.91, 4.28, 9.91], [7.29, 5.32, 8.07], [2.88, 0.71, 9.61], [4.28, 0.11, 3.7], [10.52, 0.72, 1.34], [4.08, 8.69, 5.17], [5.25, 3.38, 3.38], [9.53, 7.45, 4.9], [6.62, 7.19, 9.89], [0.3, 3.03, 10.06], [1.46, 9.06, 0.06], [3.22, 9.27, 8.01], [1.39, 5.69, 9.89], [5.16, 1.8, 1.34], [5.56, 9.78, 10.22], [5.22, 6.92, 6.88], [3.52, 1.25, 7.33], [4.28, 6.66, 3.68], [2.37, 6.4, 7.33], [9.12, 8.32, 10.03], [10.05, 3.33, 1.73], [7.83, 2.57, 7.26], [8.83, 9.79, 6.06], [8.26, 10.39, 0.46], [3.84, 7.68, 9.99], [5.83, 10.15, 6.99], [5.7, 1.76, 9.19], [1.04, 1.47, 3.69], [6.83, 7.47, 4.36], [3.41, 5.62, 1.32], [1.08, 8.82, 2.71], [5.93, 7.31, 1.81], [2.66, 0.47, 1.55], [9.09, 5.33, 0.15], [9.73, 4.07, 8.01], [2.14, 10.43, 5.57], [8.34, 0.34, 8.33], [10.28, 3.48, 4.13], [1.71, 6.77, 4.51], [3.25, 4.7, 5.25], [5.77, 1.61, 5.37], [0.63, 5.92, 2.3], [5.02, 3.55, 7.43], [6.12, 4.71, 1.4], [8.23, 5.22, 2.97], [2.22, 3.41, 8.03], [8.46, 1.81, 4.82], [0.62, 9.19, 7.6], [6.78, 10.13, 4.43], [2.37, 3.72, 2.63], [10.34, 6.8, 8.17], [2.72, 3.07, 0.22], [6.24, 10.07, 2.03], [0.65, 4.63, 5.86], [3.59, 8.69, 2.09], [8.67, 5.15, 5.64], [7.83, 7.86, 7.62], [0.28, 0.58, 9.21], [7.91, 2.76, 10.12], [3.28, 2.13, 4.98], [0.0, 1.8, 6.94], [8.64, 8.21, 2.13]], "Zr": [[1.07, 4.5, 0.82], [1.01, 4.94, 7.93], [8.7, 6.4, 9.15], [7.44, 0.63, 6.36], [2.38, 7.03, 2.66], [7.16, 6.44, 6.27], [1.37, 1.4, 0.18], [6.09, 1.24, 3.27], [7.22, 8.61, 0.7], [3.76, 2.58, 8.91], [2.14, 10.43, 3.46], [6.67, 0.98, 0.19], [5.22, 8.71, 3.44], [5.0, 6.2, 0.11], [10.18, 9.36, 1.28], [6.27, 5.66, 3.26], [10.27, 5.8, 4.28], [1.67, 0.31, 7.54]]}}, "density": {"method": "The volume that VASP's r²SCAN+rVV10 gave after the learned potential's quench.", "known_error": "It was 4% from the measured density (root mean square) in 45 oxide glasses and dense films.", "g_per_cm3": 7.45}, "thermal_conductivity": {"method": "Calculated by the harmonic theory of Allen and Feldman, in r²SCAN+rVV10 without spin, by our plane-wave PAW DFT code. That relaxed the cell's atoms again at its volume, to 0.003 eV/Å, and found its force constants by perturbation theory, at 500 eV and Γ. They were interpolated to 4×4×4 wavevectors, with the long-ranged forces of the Born charges. A mode's diffusivity sums its couplings to the others by the heat flux, and we gave that sum's delta function a Gaussian's standard deviation of 1.1 meV, which is four spacings of the lower half of the modes. The modes have Bose–Einstein statistics, and the structure is frozen at every temperature. Anharmonicity, the long free paths of sound waves, any electrons' heat and a film's interfaces are left out.", "known_error": "It usually reads low, and it failed its check on films. For about 55 bulk oxide glasses at room temperature, it gave a median 0.8 of the measured value, and 0.65 to 1.1 for eight in ten. About a quarter of those were measured as diffusivities, which we multiplied by our own heat capacities. For 19 oxide and nitride films the median was 0.8 too, but that range was 0.5 to 1.6, and it predicted the changes between one laboratory's films no better than assuming none. In–Zn and In–Ga–Zn oxides read 0.45 to 0.75, and no oxide of Hf or Zr could be checked. Other temperatures are nearly unchecked, and the cold values can be much lower still, as Si₃N₄'s was at 100 K.", "cautions": ["Some of these results are doubtful; see the notes after them."], "at_300_k_w_per_m_k": 0.948, "along_x_y_and_z_at_300_k_w_per_m_k": [0.931, 0.918, 0.996], "by_temperature_w_per_m_k": {"100 K": 0.462, "150 K": 0.649, "200 K": 0.785, "250 K": 0.881, "300 K": 0.948, "400 K": 1.03, "500 K": 1.08, "600 K": 1.1}, "notes_on_the_results": {"cautions": ["In this cell, some interpolated modes away from Γ are imaginary, and are left out."]}}, "dielectric_response": {"method": "Perturbation theory in r²SCAN+rVV10 by our DFT code, on a shifted 2×2×2 mesh, with the ions' part from the harmonic modes at Γ. One soft mode can dominate that part in a cell.", "known_error": "These weren't themselves checked against measurements. In 356 oxide cells both constants were a median 2% above those of a method in VASP, whose static constant erred by about 25% against measured oxides. That one was 1.6 to 1.8 times too high for five of nine films with much La or Zr, and only 0.4 to 0.6 of the four highest measured constants, those of Nb₂O₅, SrTa₂O₆, LaLuO₃ and a bismuth borate.", "electronic_dielectric_constant": 4.69, "static_dielectric_constant": 30.8, "mean_born_charges_e": {"Hf": 5.13, "Lu": 3.93, "O": -2.58, "Zr": 5.19}}, "notes_on_the_results": {"remarks": ["2 of the 6 melts showed Bragg peaks at first, and ended amorphous only when cooled again, faster."]}, "run_times": ["r²SCAN+rVV10 relaxation, perturbation theory with a field and Allen–Feldman sums in our DFT code (98 atoms): 671 s on 16 vCPUs (AMD EPYC)."]}